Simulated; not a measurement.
{"formula": "ZnCr5Se8", "space_group": "F-43m", "property": "magnetic ground state among collinear orders", "method": {"name": "r²SCAN", "program": "dft", "known_error": "On metals of V to Ni other than oxides and halides in our tests, it told rightly whether a magnet has a net moment or is an antiferromagnet in 82 of 96, made strong magnets' net moments 14% too large on average, and gave moments to 13 of 22 that have no magnetic order. Its competing phases and elements may have used one too. Put on one zero, their energies agreed within 0.13 meV per atom in nine of ten, but about one magnetic run in fifty ended in another state."}, "notes": ["The moments are spins alone, and a site's is that within a sphere whose radius is about 0.4 of its atom's shortest bond.", "A label such as Cr1 counts that element's sites, in the structure's order.", "The polarisation is averaged over about 0.1 eV.", "Without a U, r²SCAN can turn an insulating sulfide or selenide with moments into a metal, as r²SCAN did GaV₄S₈ in our tests, though most such metals had no gap in HSE06 either.", "r²SCAN can give a metal moments that are too large, or that the real one lacks, and can choose the wrong order.", "r²SCAN's large moments on Cr made several metals' volumes over 5% too large in our tests."], "caution": "Some of these results are doubtful; see the notes after them.", "structure": {"cell": {"a": 10.573}, "sites": [["Zn", "4a", 0, 0, 0], ["Cr", "4c", 0.25, 0.25, 0.25], ["Cr", "16e", 0.625, 0.625, 0.625], ["Se", "16e", 0.3847, 0.3847, 0.3847], ["Se", "16e", 0.8656, 0.8656, 0.8656]], "relaxed_in": "r²SCAN", "starting_structure": "a calculated one from the Alexandria database"}, "values": {"magnetic_order": "ferromagnetic", "kind_of_order_is_decided_in_this_method": true, "net_moment_μB_per_formula_unit": 16.0, "magnetisation_T": 0.63, "site_moments_μB": {"Cr1": 3.42, "Cr2": 3.03, "Se1": -0.16, "Se2": -0.11}, "spin_polarisation_at_fermi_level_percent": 100, "whole_band_gap_of_the_insulating_spin_eV": 1.56, "list_of_orders": [{"order": "parallel spins", "energy_meV_per_magnetic_atom": 0}, {"order": "spins opposed in 1/4 of the Cr2–Cr2 pairs at 3.74 Å and 1/4 of the Cr1–Cr2 pairs at 4.38 Å", "energy_meV_per_magnetic_atom": 42}, {"order": "spins opposed in 1/3 of the Cr2–Cr2 pairs at 3.74 Å and 1/3 of the Cr1–Cr2 pairs at 4.38 Å", "energy_meV_per_magnetic_atom": 44}]}, "ground_state": {"method": "r²SCAN", "program": "dft", "energy_above_hull_meV_per_atom": 27}, "notes_on_the_results": {"notes": ["By their coarse meshes of k-points, the list's energies can be several meV off.", "In a separate calculation of its elastic constants at 0 K, a strain lowered the structure's energy, so it came out mechanically unstable. These values are for it undistorted.", "This is the lowest state found from nine collinear starts. The list's distances and energies, per Cr, are from rougher runs with fewer k-points, on the structure relaxed from parallel spins. With the two compared states relaxed and with the full k-points, the best other state (spins opposed in 1/3 of the Cr2–Cr2 pairs at 3.74 Å and 1/3 of Cr1–Cr2 at 4.38 Å) lies 19.4 meV per Cr higher. The gap depends on the magnetic order: on the k-points of the final runs in r²SCAN, an order with opposed spins at +19.4 meV per Cr has a gap of about 0.4 eV, where the given order has none. The list leaves out further states, from +67 up.", "The best other state, which lay at +44 meV per Cr in the rougher runs, has relaxed into a structure that differs from the ground state's by a strain of up to 3.5% and shifts of up to 0.13 Å. A start with parallel spins that is relaxed from there reaches no clearly lower form.", "The Cr ions lie on a symmetry axis and, by a rough count from the net moment, may have their d level partly filled, and no run started from a Jahn–Teller distortion that alternates from ion to ion. So r²SCAN could have missed a gap that needs such a distortion, or an order of the orbitals or charges.", "The ground state's Fermi level lies about 0.4 eV below a gap of about 0.3 eV, with 1 hole between them for every 14 atoms. It is a half-metal, with its gap in the minority spin."]}}